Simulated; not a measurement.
{"formula": "CaCuScTe3", "space_group": "Pnma", "property": "electric field gradients and quadrupole couplings", "method": {"name": "r²SCAN+rVV10", "program": "dft", "known_error": "In our tests on 74 crystals, 83 quadrupole couplings of various elements lay typically 10% from the measured ones, and within 25% four times in five, though small ones can be far off."}, "notes": ["The gradients are for atoms at rest. Vzz is the tensor's principal value of largest size. A coupling is the size of eQVzz/h, for the isotope's tabulated quadrupole moment Q (Stone, IAEA, INDC(NDS)-0833, 2021). A site's number counts its element's sites in the structure's order.", "Spin–orbit coupling is left out, which can move the gradients at and beside Te. In our tests it moved some heavy elements' by next to nothing, and Bi's in Bi₂Se₃ by over half.", "The remaining notes are on the crystal's structure and ground state.", "The ground state's band edges weren't searched for again with spin–orbit coupling, so its gap with that may be too wide. The ground state's two gaps alone don't show whether spin–orbit coupling has inverted the bands.", "r²SCAN+rVV10 puts Cu's and Ag's filled d levels too high, so such a compound's gap is typically 0.6 to 1.1 eV too narrow, and can close.", "With spin–orbit coupling a gap in r²SCAN+rVV10 is usually too narrow, unless the bands are inverted, so it needn't be nearer the real one than the gap without."], "values": {"sites": {"Ca": {"Vzz_1e21_V_per_m2": -0.85, "asymmetry": 0.05, "isotope": "43Ca", "quadrupole_coupling_size_MHz": 0.842, "highest_NQR_line_MHz": 0.18}, "Cu": {"Vzz_1e21_V_per_m2": -0.69, "asymmetry": 0.4, "Vzz_axis": "at 12° to its shortest bond (to Te)", "isotope": "63Cu", "quadrupole_coupling_size_MHz": 3.69, "highest_NQR_line_MHz": 1.89}, "Sc": {"Vzz_1e21_V_per_m2": 0.82, "asymmetry": 0.77, "isotope": "45Sc", "quadrupole_coupling_size_MHz": 4.37, "highest_NQR_line_MHz": 0.876}, "Te1": {"Vzz_1e21_V_per_m2": 9.8, "asymmetry": 0.35}, "Te2": {"Vzz_1e21_V_per_m2": -5.38, "asymmetry": 0.21}, "Te3": {"Vzz_1e21_V_per_m2": 7.53, "asymmetry": 0.26}}}, "structure": {"cell": {"a": 10.898, "b": 4.144, "c": 13.948}, "sites": [["Ca", "4c", 0.228, 0.25, 0.0105], ["Cu", "4c", 0.2598, 0.25, 0.7224], ["Sc", "4c", 0.478, 0.25, 0.2461], ["Te", "4c", 0.0776, 0.25, 0.6059], ["Te", "4c", 0.2322, 0.25, 0.3353], ["Te", "4c", 0.4553, 0.25, 0.6138]], "relaxed_in": "r²SCAN+rVV10", "starting_structure": "a calculated one from the Open Quantum Materials Database"}, "ground_state": {"method": "r²SCAN+rVV10", "program": "dft", "energy_above_hull_meV_per_atom": 21, "magnetic_order": "none"}, "notes_on_the_results": {"notes": ["By Löwdin's projections, Cu's d orbitals hold 9.82 electrons, and dxy + dx²−y² − (dxz + dyz)/2 − dz² is +0.01, with z along the axis of Vzz. These counts move charge from anions to cations, so they compare only between sites with like neighbours, and to about 0.03 electron. A positive imbalance makes Vzz more positive, but uneven p orbitals, which aren't counted, often outweigh it."]}, "run_times": {"this_property": ["r²SCAN+rVV10 single point with electric field gradients (24 atoms, 72 k-points): 36 s on 16 vCPUs (Intel Xeon).", "r²SCAN+rVV10 single point (24 atoms, 72 k-points): 42 s on 16 vCPUs (Intel Xeon).", "Together these used 21 vCPU-minutes."]}}